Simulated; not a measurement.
{"formula": "BiAlIrO6", "space_group": "P-31c", "property": "orbital make-up of the electronic states", "method": {"name": "r²SCAN, with Löwdin's projections of the states", "program": "our DFT code", "known_error": "In our tests on 61 crystals, our DFT code and VASP agreed within 0.05 eV on a centre and 1 point on a share nine times in ten, but another choice of orbitals often changes a share by 10 to 60% of itself, and typically moves a centre by 0.1 eV, or by 0.3 for an early metal's d and 0.7 for a metal's p."}, "notes": ["Our DFT code projects the states on free atoms' orbitals, made orthogonal by Löwdin's method, and our own script averages over energy, so counts and shares are approximate.", "A shell's centre is the mean energy of the middle 80% of its filled states, over all its element's atoms, and its marks are the means around their 10% and 90% points. Its count includes its share of the bonds, so a formally empty shell has one too.", "What a shell has below the lowest energy that is counted, as in the 2s bands of N, O and F, is left out, so its count can be short.", "Energies are from the valence-band top, and states are counted down to −12 eV, or −17 for Bi 6s. A shell may have gaps between its marks, so its centre is a mean and needn't be a level. Weight in a distant band can pull a mark far out, and the centre too.", "The shares of the highest filled and the lowest empty state are means over any states that are degenerate with them. Those within 0.3 eV can differ, since a flatter band nearby can outweigh that state.", "The rest of the states lies in shells that aren't named, such as most elements' outer s, or in no orbital, as between the atoms. Most metals' empty p shells aren't projected on, so their neighbours' counts and shares take in part of that weight.", "These states are calculated without spin–orbit coupling, which would split Bi 6p and Ir 5d, and could mix or swap the make-up of the band edges.", "The remaining notes are on the crystal's structure and ground state.", "The magnetic orders were compared without spin–orbit coupling, which is strong on Ir, and can change which is lowest.", "r²SCAN can choose the wrong magnetic order, or give one to a crystal that really has none."], "caution": "The crystal's structure or ground state is in some doubt; see the notes after the results.", "values": {"filled_shells": {"Bi 6s": {"electrons_per_atom": 1.8, "centre_eV": -8.72, "lower_mark_eV": -10.5, "upper_mark_eV": -1.1}, "Bi 6p": {"electrons_per_atom": 1.2, "centre_eV": -4.74, "lower_mark_eV": -7.3, "upper_mark_eV": -2.1}, "Al 3p": {"electrons_per_atom": 0.6, "centre_eV": -4.91, "lower_mark_eV": -7.3, "upper_mark_eV": -2.0}, "Ir 5d": {"electrons_per_atom": 6.1, "centre_eV": -5.15, "lower_mark_eV": -7.4, "upper_mark_eV": -0.8}, "O 2p": {"electrons_per_atom": 4.9, "centre_eV": -3.75, "lower_mark_eV": -6.9, "upper_mark_eV": -1.4}}, "shares_within_0.3_eV_of_the_valence_band_top_percent": {"O 2p": 62, "Ir 5d": 24, "Bi 6s": 9, "Bi 6p": 1, "Al 3p": 1, "the rest": 3}, "shares_within_0.3_eV_of_the_conduction_band_bottom_percent": {"Ir 5d": 51, "O 2p": 42, "Bi 6p": 3, "Al 3p": 1, "Bi 6s": 1, "the rest": 3}, "shares_of_the_highest_filled_state_percent": {"O 2p": 77, "Bi 6s": 20, "Al 3p": 1, "the rest": 3}, "shares_of_the_lowest_empty_state_percent": {"Ir 5d": 54, "O 2p": 36, "Bi 6p": 5, "Al 3p": 1, "Bi 6s": 1, "the rest": 3}}, "structure": {"cell": {"a": 5.059, "c": 9.834}, "sites": [["Bi", "2b", 0, 0, 0], ["Al", "2c", "1/3", "2/3", 0.25], ["Ir", "2d", "2/3", "1/3", 0.25], ["O", "12i", 0.0043, 0.3724, 0.1434]], "relaxed_in": "r²SCAN", "starting_structure": "a calculated one from the Alexandria database"}, "ground_state": {"method": "r²SCAN", "program": "our DFT code", "energy_above_hull_meV_per_atom": 24, "magnetic_order": "antiferromagnetic"}, "notes_on_the_results": {"notes": ["The remaining notes are on the crystal's structure and ground state.", "Without a U, the gap in r²SCAN of a compound with moments on an open d shell can be several times too narrow."]}, "run_times": {"this_property": ["Our DFT code, r²SCAN single point with density of states (36 atoms, 72 k-points, 462-point k-mesh for the density of states, spin-polarised): 83 s on 16 vCPUs (AMD EPYC)."]}}